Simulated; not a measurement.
{"formula": "Sc4GaS2", "space_group": "Cmcm", "property": "relaxed structure and formation energy", "method": {"name": "r²SCAN", "program": "dft", "known_error": "On compounds other than oxides and halides in our tests, it missed measured formation enthalpies by 0.06 eV per atom and volumes by 1.6% on average. Its competing phases and elements may have used one too. Put on one zero, their energies agreed within 0.13 meV per atom in nine of ten, but about one magnetic run in fifty ended in another state."}, "notes": ["A learned potential took the relaxation's first steps, and DFT finished it. No distortion of lower symmetry was looked for, except any that an order of spins or orbitals brings, so the crystal may be unstable against one.", "The hull is built from a list of measured and predicted phases of these elements, in the same method. Most of those were relaxed by a learned potential and then loosely by DFT, which in a few left the potential's cell as it was.", "In our tests the cohesive energies of 22 transition metals missed by 0.4 eV per atom on average, and a compound carries its elements' errors in proportion.", "The states at the Fermi level are averaged over about 0.1 eV.", "A label such as Sc1 counts that element's sites, in the structure's order.", "The formation energy is relative to hcp Sc (ferromagnetic in r²SCAN, unlike the real metal; the moments lower that metal by about 40 meV per Sc atom), α-Ga and orthorhombic S₈.", "Our list of phases has no other structure of this formula, so none was compared."], "values": {"formation_energy_eV_per_atom": -1.452, "energy_above_hull_meV_per_atom": 3, "cohesive_energy_eV_per_atom": 5.0, "band_gap_eV": 0.0, "states_at_fermi_level_per_eV_per_atom": 0.63, "unenhanced_sommerfeld_coefficient_mJ_per_K2_per_mol_of_atoms": 1.49, "density_g_per_cm3": 3.8, "volume_Å3_per_atom": 19.59, "magnetic_order": "none", "dimensions_of_bonding": 3, "is_polar": false, "nearest_neighbours_Å": {"Sc–S": 2.52, "Sc–Ga": 2.77}, "neighbours": {"Sc1": "4 S at 2.56 Å, 2 Ga at 3.36 Å and 12 Sc at 3.61 to 3.68 Å", "Sc2": "2 S at 2.52 Å, 2 Ga at 2.77 Å and 10 Sc (4 at 3.47, 2 at 3.64 and 4 at 3.68 Å)", "Sc3": "3 S (1 at 2.52 and 2 at 2.56 Å), 2 Ga at 2.85 Å and 10 Sc at 3.19 to 3.66 Å", "Ga": "8 Sc (2 at 2.77, 4 at 2.85 and 2 at 3.36 Å)", "S": "6 Sc (2 at 2.52 and 4 at 2.56 Å) [SSc₆ octahedron, angles 86 to 93°]"}, "shortest_distances_of_other_pairs_Å": {"Ga–Ga": 3.64}, "lowest_mixture_of_other_formulas": [{"formula": "Sc6GaS4", "space_group": "Cmcm", "share_of_atoms": 0.786, "formation_energy_eV_per_atom": -1.703, "structure_is_from": "Alexandria"}, {"formula": "Sc2Ga", "space_group": "P6_3/mmc", "share_of_atoms": 0.214, "formation_energy_eV_per_atom": -0.543, "structure_is_by_analogy": true}], "energy_above_that_mixture_meV_per_atom": 3}, "structure": {"cell": {"a": 3.635, "b": 12.151, "c": 12.416}, "sites": [["Sc", "4a", 0, 0, 0], ["Sc", "4c", 0, 0.4347, 0.25], ["Sc", "8f", 0, 0.2701, 0.6216], ["Ga", "4c", 0, 0.1063, 0.25], ["S", "8f", 0, 0.3642, 0.0589]], "relaxed_in": "r²SCAN", "before_relaxation": {"source": "a calculated one from the Alexandria database", "space_group": "Cmcm", "cell": {"a": 3.641, "b": 12.173, "c": 12.45}, "sites": [["Sc", "4a", 0, 0, 0], ["Sc", "4c", 0, 0.4343, 0.25], ["Sc", "8f", 0, 0.2702, 0.6208], ["Ga", "4c", 0, 0.1064, 0.25], ["S", "8f", 0, 0.3643, 0.0594]]}}, "notes_on_the_results": {"notes": ["Through its 4 S, Sc1 shares edges with 4 Sc, and corners with 12 Sc (Sc–S–Sc 92 to 179°). Through its 2 S, Sc2 shares corners with 10 Sc (Sc–S–Sc 86 to 173°). Through its 3 S, Sc3 shares edges with 3 Sc, and corners with 9 Sc (Sc–S–Sc 86 to 179°). That count leaves out Ga.", "The relaxed crystal is itself among the listed phases, one from Alexandria.", "No lower state came from starting with parallel or opposed spins."]}, "run_times": {"relaxation_and_ground_state": ["The learned potential PET-MAD, first guess at the structure, which DFT may not use (14 atoms): 18 s on 4 vCPUs (AMD EPYC).", "r²SCAN single point, 2 runs (14 atoms): 20 s (40 k-points, spin-polarised) and 20 s (180 k-points, light settings) on 4 vCPUs (AMD EPYC).", "r²SCAN single point, 10 runs: from 10 s to 26 s (both of those: 14 atoms, 180 k-points, spin-polarised, light settings) on 16 vCPUs (AMD EPYC), summing to 2.9 min.", "r²SCAN relaxation (14 atoms, 180 k-points, 6 steps): 19 s on 16 vCPUs (AMD EPYC).", "r²SCAN single point with band energies (14 atoms, 192 k-points, bands at 147 k-points): 19 s on 16 vCPUs (AMD EPYC).", "Together these used 60 vCPU-minutes."]}}